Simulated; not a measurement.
{"formula": "RbLi2VS4", "space_group": "Ama2", "property": "relaxed structure and formation energy", "method": {"name": "r²SCAN+rVV10", "program": "dft"}, "notes": ["A learned potential took the relaxation's first steps, and DFT finished it. No distortion of lower symmetry was looked for, except any that an order of spins or orbitals brings, so the crystal may be unstable against one.", "The hull is built from a list of measured and predicted phases of these elements, in the same method. Most of those were relaxed by a learned potential and then loosely by DFT, which in a few left the potential's cell as it was.", "In our tests the cohesive energies of 22 transition metals missed by 0.4 eV per atom on average, and a compound carries its elements' errors in proportion.", "A label such as Li1 counts that element's sites, in the structure's order.", "The formation energy is relative to bcc Rb, bcc Li, bcc V and orthorhombic S₈.", "Our list of phases has no other structure of this formula, so none was compared.", "The gap in r²SCAN+rVV10 is typically 20 to 30% too narrow, by our tests."], "values": {"formation_energy_eV_per_atom": -1.316, "energy_above_hull_meV_per_atom": 4, "cohesive_energy_eV_per_atom": 3.98, "band_gap_eV": 1.72, "gap_is_direct": false, "least_direct_gap_eV": 1.75, "density_g_per_cm3": 2.35, "volume_Å3_per_atom": 24.62, "magnetic_order": "none", "dimensions_of_bonding": 3, "is_polar": true, "nearest_neighbours_Å": {"V–S": 2.12, "Li–S": 2.39, "Rb–S": 3.45}, "neighbours": {"Rb": "11 S at 3.45 to 4.01 Å and 1 V at 3.92 Å [2 more S at 4.79 Å]", "Li1 and Li2": "4 S at 2.39 to 2.42 Å [LiS₄, with angles of 93 to 137°]", "V": "4 S (1 at 2.12, 2 at 2.15 and 1 at 2.17 Å) [VS₄ tetrahedron]", "S1": "1 V at 2.12 Å, 1 Li at 2.41 Å and 4 Rb (1 at 3.45, 1 at 3.59 and 2 at 3.73 Å)", "S2": "1 V at 2.17 Å, 3 Li (1 at 2.39 and 2 at 2.40 Å) and 1 Rb at 3.74 Å", "S3": "1 V at 2.15 Å, 2 Li at 2.40 and 2.42 Å and 3 Rb (1 at 3.51, 1 at 3.82 and 1 at 4.01 Å)"}, "shortest_distances_of_other_pairs_Å": {"Li–V": 2.89, "Li–Li": 3.69}, "lowest_mixture_of_other_formulas": [{"formula": "Rb2LiVS4", "space_group": "Fddd", "share_of_atoms": 0.5, "formation_energy_eV_per_atom": -1.38, "structure_is_from": "the Materials Project"}, {"formula": "Li2S", "space_group": "Fm-3m", "share_of_atoms": 0.225, "formation_energy_eV_per_atom": -1.511, "structure_is_from": "the Materials Project"}, {"formula": "LiVS2", "space_group": "P-3m1", "share_of_atoms": 0.15, "formation_energy_eV_per_atom": -1.38, "structure_is_from": "the Materials Project"}, {"formula": "VS4", "space_group": "C2/c", "share_of_atoms": 0.125, "formation_energy_eV_per_atom": -0.661, "structure_is_from": "the Materials Project"}], "energy_above_that_mixture_meV_per_atom": 4}, "structure": {"cell": {"a": 7.409, "b": 18.447, "c": 5.765}, "sites": [["Rb", "4b", 0.25, 0.183, 0], ["Li", "4a", 0, 0, 0.3112], ["Li", "4b", 0.25, 0.3932, 0.248], ["V", "4b", 0.25, 0.3806, 0.7486], ["S", "4b", 0.25, 0.2923, 0.5142], ["S", "4b", 0.25, 0.481, 0.5522], ["S", "8c", 0.0144, 0.3784, 0.9663]], "relaxed_in": "r²SCAN+rVV10", "before_relaxation": {"source": "a guess, made by putting other elements into another crystal's structure, and relaxing or resizing it with learned potentials", "space_group": "Ama2", "cell": {"a": 7.688, "b": 19.023, "c": 5.842}, "sites": [["Rb", "4b", 0.25, 0.1842, 0], ["Li", "4a", 0, 0, 0.2947], ["Li", "4b", 0.25, 0.3946, 0.2461], ["V", "4b", 0.25, 0.3837, 0.7459], ["S", "4b", 0.25, 0.2971, 0.5162], ["S", "4b", 0.25, 0.4808, 0.55], ["S", "8c", 0.0227, 0.3825, 0.9608]]}}, "notes_on_the_results": {"notes": ["Through its 4 S, Li1 shares edges with 2 V, and corners with 6 Li (Li–S–Li 100 to 124°). Through its 4 S, Li2 shares edges with 2 V, and corners with 4 Li (Li–S–Li 100 to 124°). Through its 4 S, V shares edges with 4 Li. That count leaves out Rb.", "No moments survive from a start with parallel spins.", "The band gap is indirect, from the zone-boundary point k = (0, 1, 0) to Γ. The least direct gap lies at the zone-boundary point k = (0, 1, 0). Here k is in the reciprocal axes of the conventional cell."], "on_the_method": {"known_error": "On compounds with a large volume per atom in our tests, it missed measured formation enthalpies by 0.06 eV per atom and volumes by 1.7% on average. Its competing phases and elements may have used any of our builds. Put on one zero, their energies agreed within 0.13 meV per atom in nine of ten, but about one magnetic run in fifty ended in another state."}}, "run_times": {"relaxation_and_ground_state": ["The learned potential PET-OMat, first guess at the structure, which DFT may not use (16 atoms): 9 s on 4 vCPUs (Intel Xeon).", "r²SCAN+rVV10 single point (16 atoms, 24 k-points, spin-polarised): 41 s on 4 vCPUs (Intel Xeon).", "r²SCAN+rVV10 single point (16 atoms, 120 k-points): 5 s on 16 vCPUs (AMD EPYC).", "r²SCAN+rVV10 relaxation (16 atoms, 24 k-points, 6 steps): 12 s on 16 vCPUs (Intel Xeon).", "r²SCAN+rVV10 single point with band energies (16 atoms, 24 k-points, bands at 49 k-points): 7 s on 16 vCPUs (AMD EPYC).", "r²SCAN+rVV10 single point with band energies (16 atoms, 24 k-points, bands at 8 k-points): 27 s on 4 vCPUs (Intel Xeon).", "Together these used 12 vCPU-minutes."]}}